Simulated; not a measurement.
{"step": "HCO* → CH* + O*", "face": "C54-TiSi₂(111)", "about": "Part of a network of reactions for the thermal atomic layer deposition of TiSi2 on itself. The slab was cut from the crystal at rev-vdW-DF2's lattice (a = 4.805, b = 8.267, c = 8.541 Å), and is 6.9 Å thick, with its lowest 42% of atoms held and Si outermost. In rev-vdW-DF2 it had the lowest surface energy of 26 endings of 9 low-index faces that aren't polar, each in its smallest cell, at chemical potentials midway between those of the film's equilibria with its two neighbouring solids. In rev-vdW-DF2's tests of this slab with Cl, CO and an adatom, a finer k-mesh than the energies' moved an energy of adsorption by up to 0.01 eV (1.1%), a wider cell (where the site was the same) by 0.006 eV (0.5%), and more held layers by 0.04 eV (3.5%), where the percentages are of those energies' mean size. The film is taken to be this form of the crystal, though it may grow in another, or be amorphous.", "method": "Plane-wave PAW DFT in our DFT code. rev-vdW-DF2 made the structures and vibrations, from starts that learned potentials proposed, and r²SCAN+rVV10, optB88-vdW and RPBE are single points on those structures. optB88-vdW is close kin to rev-vdW-DF2, so their agreement shows little, and RPBE has no dispersion, so it binds large fragments too weakly. A star marks what is adsorbed. Each fragment is alone in its cell on a clean face, where a film that grows is crowded and rough. Energies are electronic, with no zero-point energy unless they say so. The slab is Ti24Si48, with its lowest 30 atoms held, in a cell of 1.36 nm² by 22.5 Å, with a dipole correction. Its k-mesh is 2×2 shifted for structures and 3×3 for energies, which are extrapolated from a Gaussian smearing of 0.2 eV. Each energy had a search for lower electronic states. rev-vdW-DF2's also tested for a magnet, and the other methods have spin only where it found one. Wavenumbers are with the slab held still, so by the reduced mass the stretch of a bond to one of its atoms is too low, by up to about half where that atom is much the lighter. Reactants and products are each at their lowest found, and apart, from runs that aren't among those timed here. Atoms count as bonded within 1.22 times the sum of their covalent radii plus 0.1 Å, and hollows of different stacking aren't told apart.", "search": "The learned potential PET-MAD began 18 scans and 40 guesses with the bonds half made, and refined the lowest, which it also tried at 24 other places. Another learned potential climbed from 32 copies of the lowest tops. A second search began from a low pose of HCO* that DFT had relaxed, and DFT also tried pulling that apart. DFT tried 2 of the lowest paths, and a lower one may exist. Moves between sites and conformers are taken to be faster than the step. One calculator jumped between all these structures, which is the likely cause of any warning on its trajectory's energy.", "known_errors": ["Against 15 barriers of small molecules on Ru, Rh, Ir and NiAl, derived from measurements (three are those of functionals that match molecular beams, one of them RPBE), the mean absolute error was 0.41 eV (46% of the mean size) in rev-vdW-DF2, 0.50 (55%) in r²SCAN+rVV10, 0.35 (39%) in optB88-vdW and 0.16 (18%) in RPBE. On average rev-vdW-DF2 put the 7 from the gas 0.56 eV (77%) too low, the 5 splittings on the surface 0.29 eV (31%) too low and the 3 recombinations 0.28 eV (22%) too high. In rev-vdW-DF2, 29 differences between them of over 0.2 eV (0.87 on average) were 58% off, and 86% had the right sign. So rev-vdW-DF2 missed our pass mark (0.2 eV and 25%, with differences under 50% off and 85% right in sign). RPBE met it. Trends between faces are barely tested. No measured case had a halogen, a precursor or a large ligand, or was on Mo or a silicide.", "A random 162 steps were searched again on PET-MAD alone, about three times as hard and from another seed. In rev-vdW-DF2 its top was over 0.1 eV lower (about 14% of a typical barrier) in 24, and that much higher in 11. Only 10 of the lower ones were converged saddles that lead to the products, and those were at most 0.5 eV lower.", "As a test of the program alone, VASP made r²SCAN+rVV10 single points on the same structures for 1099 steps of smaller fragments without spin. Its barriers differed from our DFT code's by a mean 0.004 eV (0.6% of their mean size), and by at most 0.03."], "outcome": "On the lowest proposed path DFT found no saddle, and its start relaxed straight to the products. The top is no stationary point: DFT relaxed it with its reacting coordinates held where PET-MAD's path was highest, and with springs on any other bond within the adsorbate that was about to part.", "top_above_the_reactants_eV": {"r²SCAN+rVV10": 0.37, "optB88-vdW": 0.44, "RPBE": 0.48}, "reaction_energy_eV": {"rev-vdW-DF2": -1.31, "r²SCAN+rVV10": -1.41, "optB88-vdW": -1.31, "RPBE": -1.24, "range": "0.17 eV, 13% of their mean size (0.10 eV without RPBE)", "signs": "agree"}, "rates": {"about": "By transition-state theory, at kT/h over the highest in free energy of the top and the two sides, with no tunnelling, diffusion or count of equivalent paths. Where two fragments meet, a constant is per site, and is to be multiplied by both coverages. The adsorbate's atoms vibrate harmonically on a rigid slab, with imaginary modes and those under 50 cm⁻¹ raised to that, which understates the entropy of what is loosely bound.", "°C": [200, 300, 400], "forward": {"rev-vdW-DF2_zero_point_change_to_the_top_eV": -0.04, "rev-vdW-DF2_prefactor_over_the_top_at_300_°C_per_s": "5.5e+12", "log10_rate_constant_per_s": {"rev-vdW-DF2": [8.9, 9.6, 10.1], "r²SCAN+rVV10": [9.1, 9.8, 10.3], "optB88-vdW": [8.5, 9.2, 9.8], "RPBE": [8.1, 8.9, 9.5], "range": [1.0, 0.9, 0.8], "range_without_RPBE": [0.6, 0.6, 0.5]}}, "backward": {"rev-vdW-DF2_zero_point_change_to_the_top_eV": 0.01, "rev-vdW-DF2_prefactor_over_the_top_at_300_°C_per_s": "3.7e+12", "log10_rate_constant_per_s": {"rev-vdW-DF2": [-5.8, -2.6, -0.3], "r²SCAN+rVV10": [-6.5, -3.2, -0.8], "optB88-vdW": [-6.2, -2.9, -0.6], "RPBE": [-5.8, -2.6, -0.3], "range": [0.7, 0.6, 0.5], "range_without_RPBE": [0.7, 0.6, 0.5]}}}, "in_rev-vdW-DF2": {"apart": {"HCO*": "C to 1 Si and 1 Ti; O to 1 Si and 1 Ti", "CH*": "C to 2 Si and 2 Ti", "O*": "O to 1 Si and 1 Ti"}, "along_the_path": {"top": {"eV_against_the_top_on_the_structures_mesh": 0.0, "parting_C1–O3_Å": 1.55, "bonded": "C to 2 Si and 2 Ti; O to 1 Si and 1 Ti"}, "after": {"eV_against_the_top_on_the_structures_mesh": -1.26, "parting_C1–O3_Å": 2.74, "bonded": "C to 2 Si and 2 Ti; O to 1 Si and 1 Ti"}}, "at_the_top": {"bonds_to_the_slab_Å": {"C1–Si(s)": [1.94, 1.99], "C1–Ti(s)": [2.35, 2.45], "O3–Si(s)": [1.75], "O3–Ti(s)": [2.06]}, "own_bonds_Å": {"C1–H2": 1.1, "C1–O3": 1.55}, "bader_charge_e": -2.05, "bader_charges_e": {"C1": -0.95, "H2": 0.08, "O3": -1.18}, "work_function_eV": {"clean": 4.68, "with_it": 4.56}, "d_band_centre_of_the_bonded_atoms_when_clean_eV": 1.08, "largest_move_of_a_slab_atom_Å": 0.86, "wavenumbers_cm-1": "193 307 392 441 529 669 811 1114 2978", "structure_Å": "C1 0.00 0.00 0.39; H2 0.50 -0.30 1.33; O3 -1.15 0.96 0.78; Ti(s) -0.23 -1.18 -1.74; Ti(s) -0.45 1.89 -0.93; Si(s) 1.59 0.40 -0.74; Si(s) -1.86 -0.55 0.23"}}, "notes": ["Another path has a saddle in rev-vdW-DF2, at +0.21 eV from this top."], "notes_on_the_results": {"doubts": ["The top moves an atom of the slab by 0.86 Å, so it doesn't simply lie on the face as that was cut."]}, "run_times": ["a search for a fragment's poses with the learned potential PET-MAD (75 atoms): 181 s on 16 vCPUs (Intel Xeon).", "a search for a step's saddles with the learned potential PET-MAD, 2 runs (75 atoms): 618 to 946 s each on 16 vCPUs (AMD EPYC, Intel Xeon).", "rev-vdW-DF2 search for a saddle and its ends in our DFT code, with the learned potential PET-MAD choosing the steps, 3 runs (75 atoms): 1,425 to 2,005 s each on 16 vCPUs (Intel Xeon).", "rev-vdW-DF2 relaxation of a slab in our DFT code (72 atoms): 25 s on 16 vCPUs (AMD EPYC).", "rev-vdW-DF2 single point on a slab in our DFT code, with a search for lower electronic states, 3 runs (72 to 75 atoms): 15 to 713 s each on 16 vCPUs (AMD EPYC, Intel Xeon).", "r²SCAN+rVV10 single point on a slab in our DFT code, with a search for lower electronic states, 2 runs (72 to 75 atoms): 68 to 170 s each on 16 vCPUs (AMD EPYC, Intel Xeon).", "optB88-vdW single point on a slab in our DFT code, with a search for lower electronic states, 2 runs (72 to 75 atoms): 23 to 59 s each on 16 vCPUs (AMD EPYC, Intel Xeon).", "RPBE single point on a slab in our DFT code, with a search for lower electronic states, 2 runs (72 to 75 atoms): 31 s each on 16 vCPUs (AMD EPYC).", "searches for saddles and their ends with a learned potential, and not DFT (75 atoms): 5 s on one shared H100.", "rev-vdW-DF2 force constants of an adsorbate by finite differences in our DFT code (75 atoms): 214 s on 16 vCPUs (AMD EPYC)."]}